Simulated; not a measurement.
{"formula": "MgBe2Te3", "space_group": "Cc", "property": "Raman spectrum", "method": {"name": "harmonic modes at Γ, from force constants by displacements in r²SCAN+rVV10, and Born charges and Raman tensors by perturbation theory in r²SCAN, with Placzek's formula for a powder's areas at 532 nm and 300 K, off resonance", "program": "The DFT code, with our own scripts for the modes, their symmetries and their areas", "known_error": "In our tests on 40 insulators, half of 110 measured Raman lines were met within 1.4%, and nine in ten within 7%; the line of largest area was the one that is measured strongest in 8 of 10 crystals (whose spectra we took from memory), and no efficiency was set against a measured one."}, "notes": ["Strongest means of largest area. Widths aren't calculated, and a narrow line may stand taller.", "Only a few kinds of bond are examined in naming a mode's motion, so it may also stretch others.", "Stability away from Γ wasn't calculated.", "The values leave out spin–orbit coupling.", "The remaining notes are on the crystal's structure and ground state.", "The gap in r²SCAN+rVV10 is typically 20 to 30% too narrow, by our tests.", "With spin–orbit coupling a gap in r²SCAN+rVV10 is usually too narrow, so it needn't be nearer the real one than the gap without."], "caution": "Some of these results are doubtful; see the notes after them.", "structure": {"cell": {"a": 7.219, "b": 12.614, "c": 7.152, "beta": 108.58}, "sites": [["Mg", "4a", 0, 0.0862, 0], ["Be", "4a", 0.0011, 0.4165, 0.9937], ["Be", "4a", 0.497, 0.2427, 0.9929], ["Te", "4a", 0.3554, 0.3986, 0.0976], ["Te", "4a", 0.3602, 0.233, 0.6262], ["Te", "4a", 0.4034, 0.08, 0.1295]], "relaxed_in": "r²SCAN+rVV10", "starting_structure": "a calculated one from the Alexandria database"}, "values": {"lines_allowed_by_symmetry": 33, "strongest_line_cm-1": 130, "strongest_line_percent_of_area": 21, "strongest_line_efficiency_1e-9_per_cm_per_sr": 160, "total_efficiency_1e-9_per_cm_per_sr": 780, "lines": [{"frequency_cm-1": 57, "symmetry": "A″", "area_percent_of_strongest": "<1", "kinetic_energy_and_motion": "Te 89%"}, {"frequency_cm-1": 58, "symmetry": "A′", "area_percent_of_strongest": 9, "kinetic_energy_and_motion": "Te 89%"}, {"frequency_cm-1": 69, "symmetry": "A″", "area_percent_of_strongest": 2, "kinetic_energy_and_motion": "Te 89%"}, {"frequency_cm-1": 77, "symmetry": "A′", "area_percent_of_strongest": 11, "kinetic_energy_and_motion": "Te 90%"}, {"frequency_cm-1": 88, "symmetry": "A″", "area_percent_of_strongest": 6, "kinetic_energy_and_motion": "Te 92%"}, {"frequency_cm-1": 90, "symmetry": "A′", "area_percent_of_strongest": 12, "kinetic_energy_and_motion": "Te 91%"}, {"frequency_cm-1": 105, "symmetry": "A″", "area_percent_of_strongest": 5, "kinetic_energy_and_motion": "Te 91%"}, {"frequency_cm-1": 106, "symmetry": "A′", "area_percent_of_strongest": 37, "kinetic_energy_and_motion": "Te 92%"}, {"frequency_cm-1": 113, "symmetry": "A′", "area_percent_of_strongest": 2, "kinetic_energy_and_motion": "Te 93%"}, {"frequency_cm-1": 118, "symmetry": "A″", "area_percent_of_strongest": 3, "kinetic_energy_and_motion": "Te 93%"}, {"frequency_cm-1": 125, "symmetry": "A″", "area_percent_of_strongest": "<1", "kinetic_energy_and_motion": "Te 99%"}, {"frequency_cm-1": 130, "symmetry": "A′", "area_percent_of_strongest": 100, "kinetic_energy_and_motion": "Te 98%"}, {"frequency_cm-1": 137, "symmetry": "A″", "area_percent_of_strongest": "<1", "kinetic_energy_and_motion": "Te 99%"}, {"frequency_cm-1": 140, "symmetry": "A′", "area_percent_of_strongest": 1, "kinetic_energy_and_motion": "Te 99%"}, {"frequency_cm-1": 144, "symmetry": "A″", "area_percent_of_strongest": "<1", "kinetic_energy_and_motion": "Te 99%"}, {"frequency_cm-1": 253, "symmetry": "A′", "area_percent_of_strongest": 9, "kinetic_energy_and_motion": "Mg 82%, Te 18%"}, {"frequency_cm-1": 262, "symmetry": "A″", "area_percent_of_strongest": 2, "kinetic_energy_and_motion": "Mg 85%"}, {"frequency_cm-1": 267, "symmetry": "A′", "area_percent_of_strongest": 3, "kinetic_energy_and_motion": "Mg 86%"}, {"frequency_cm-1": 268, "symmetry": "A″", "area_percent_of_strongest": 3, "kinetic_energy_and_motion": "Mg 85%"}, {"frequency_cm-1": 273, "symmetry": "A′", "area_percent_of_strongest": 7, "kinetic_energy_and_motion": "Mg 87%"}, {"frequency_cm-1": 275, "symmetry": "A″", "area_percent_of_strongest": 4, "kinetic_energy_and_motion": "Mg 87%"}, {"frequency_cm-1": 371, "symmetry": "A′", "area_percent_of_strongest": 35, "kinetic_energy_and_motion": "Be 95%; stretches Be–Te"}, {"frequency_cm-1": 382, "symmetry": "A″", "area_percent_of_strongest": 3, "kinetic_energy_and_motion": "Be 95%; stretches Be–Te"}, {"frequency_cm-1": 396, "symmetry": "A′", "area_percent_of_strongest": 8, "kinetic_energy_and_motion": "Be 96%; stretches Be–Te"}, {"frequency_cm-1": 398, "symmetry": "A″", "area_percent_of_strongest": 1, "kinetic_energy_and_motion": "Be 96%; stretches Be–Te"}, {"frequency_cm-1": 416, "symmetry": "A′", "area_percent_of_strongest": 52, "kinetic_energy_and_motion": "Be 94%; stretches Be–Te"}, {"frequency_cm-1": 426, "symmetry": "A″", "area_percent_of_strongest": 13, "kinetic_energy_and_motion": "Be 97%; stretches Be–Te"}, {"frequency_cm-1": 428, "symmetry": "A′", "area_percent_of_strongest": 29, "kinetic_energy_and_motion": "Be 95%; stretches Be–Te"}, {"frequency_cm-1": 431, "symmetry": "A″", "area_percent_of_strongest": 30, "kinetic_energy_and_motion": "Be 96%; stretches Be–Te"}, {"frequency_cm-1": 441, "symmetry": "A″", "area_percent_of_strongest": 11, "kinetic_energy_and_motion": "Be 97%; stretches Be–Te"}, {"frequency_cm-1": 445, "symmetry": "A′", "area_percent_of_strongest": 16, "kinetic_energy_and_motion": "Be 98%; stretches Be–Te"}, {"frequency_cm-1": 455, "symmetry": "A′", "area_percent_of_strongest": 34, "kinetic_energy_and_motion": "Be 98%; stretches Be–Te"}, {"frequency_cm-1": 461, "symmetry": "A″", "area_percent_of_strongest": 24, "kinetic_energy_and_motion": "Be 99%; stretches Be–Te"}], "optical_modes_by_where_symmetry_allows_them": {"Raman and infrared": "16A′ + 17A″"}, "mean_electronic_permittivity": 6.28}, "ground_state": {"method": "r²SCAN+rVV10", "program": "dft", "energy_above_hull_meV_per_atom": 45, "magnetic_order": "none"}, "notes_on_the_results": {"notes": ["In the vibration at 130 cm⁻¹, with the largest move of an atom taken as 0.1 Å, the first-order changes of length include +0.02 to +0.04 Å for Be–Te (2.44 to 2.51 Å long, and changing most at 2.44) and −0.08 to −0.05 Å for Mg–Te (2.74 to 2.76 Å long, and changing most at 2.76).", "For the three strongest lines, the sites with at least 15% of the kinetic energy are: Te1 (47%) and Te3 (38%) in the A′ line at 130 cm⁻¹; Be1 (72%) and Be2 (22%) in the A′ line at 416 cm⁻¹; Te2 (41%), Te1 (30%) and Te3 (21%) in the A′ line at 106 cm⁻¹. An element's sites are numbered in the structure's order.", "With a least direct gap of only 2.70 eV in r²SCAN+rVV10, the Raman strengths are rough, and in our test a gap of 1.2 eV gave ZnO the wrong strongest line. They grow fast as a gap narrows, so any error in the gap shows in them, and a laser of 2.33 eV that is near the real gap, or above it, gives other strengths, by resonance.", "Polar modes are given at their transverse frequencies, with only the Raman area that is scattered within about 15 cm⁻¹ of those. Their longitudinal and oblique waves scatter at other frequencies, up to 470 cm⁻¹, and are left out of the lines, the total and the shares."]}, "run_times": {"this_property": ["r²SCAN+rVV10 finite-difference Γ-point phonons with their ground state (12 atoms, 60 k-points): 3.5 min on 16 vCPUs (AMD EPYC).", "r²SCAN DFPT permittivity and Born charges with their ground state (12 atoms, 60 k-points, further k-points of its own for the field's response): 4 s on one H100 GPU.", "r²SCAN DFPT Raman tensors and χ⁽²⁾ with their ground state (12 atoms, 4×4×4 k-mesh, 6×6×6 k-mesh for the density and further k-points of its own for the field's response): 6.1 min on 16 vCPUs (AMD EPYC).", "Together these used 2.6 vCPU-hours and 4 s of an H100."]}}